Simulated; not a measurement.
{"formula": "LiSrB3S6", "space_group": "Cc", "property": "electric field gradients and quadrupole couplings", "method": {"name": "r²SCAN", "program": "dft", "known_error": "In our tests on 74 crystals, 83 quadrupole couplings of various elements lay typically 10% from the measured ones, and within 25% four times in five, though small ones can be far off."}, "notes": ["The gradients are for atoms at rest. Vzz is the tensor's principal value of largest size. A coupling is the size of eQVzz/h, for the isotope's tabulated quadrupole moment Q (Stone, IAEA, INDC(NDS)-0833, 2021). A site's number counts its element's sites in the structure's order.", "The remaining notes are on the crystal's structure and ground state.", "The gap in r²SCAN is typically 20 to 30% too narrow, by our tests."], "caution": "Some of these results are doubtful; see the notes after them.", "values": {"sites": {"Li": {"Vzz_1e21_V_per_m2": 0.052, "asymmetry": 0.75, "isotope": "7Li", "quadrupole_coupling_size_MHz": 0.05, "highest_NQR_line_MHz": 0.028}, "Sr": {"Vzz_1e21_V_per_m2": -2.59, "asymmetry": 0.69, "isotope": "87Sr", "quadrupole_coupling_size_MHz": 19.1, "highest_NQR_line_MHz": 3.06}, "B1": {"Vzz_1e21_V_per_m2": 2.53, "asymmetry": 0.38, "Vzz_axis": "at 90° to its shortest bond (to S)", "isotope": "11B", "quadrupole_coupling_size_MHz": 2.48, "highest_NQR_line_MHz": 1.27}, "B2": {"Vzz_1e21_V_per_m2": 2.42, "asymmetry": 0.33, "Vzz_axis": "at 88° to its shortest bond (to S)", "isotope": "11B", "quadrupole_coupling_size_MHz": 2.38, "highest_NQR_line_MHz": 1.21}, "B3": {"Vzz_1e21_V_per_m2": 2.47, "asymmetry": 0.25, "Vzz_axis": "at 89° to its shortest bond (to S)", "isotope": "11B", "quadrupole_coupling_size_MHz": 2.42, "highest_NQR_line_MHz": 1.22}, "S1": {"Vzz_1e21_V_per_m2": 9.06, "asymmetry": 0.78, "isotope": "33S", "quadrupole_coupling_size_MHz": 15.2, "highest_NQR_line_MHz": 8.34}, "S2": {"Vzz_1e21_V_per_m2": 8.67, "asymmetry": 1.0, "isotope": "33S", "quadrupole_coupling_size_MHz": 14.5, "highest_NQR_line_MHz": 8.39}, "S3": {"Vzz_1e21_V_per_m2": 9.19, "asymmetry": 0.29, "isotope": "33S", "quadrupole_coupling_size_MHz": 15.4, "highest_NQR_line_MHz": 7.82}, "S4": {"Vzz_1e21_V_per_m2": 9.6, "asymmetry": 0.33, "isotope": "33S", "quadrupole_coupling_size_MHz": 16.1, "highest_NQR_line_MHz": 8.2}, "S5": {"Vzz_1e21_V_per_m2": -8.38, "asymmetry": 0.96, "isotope": "33S", "quadrupole_coupling_size_MHz": 14.1, "highest_NQR_line_MHz": 8.04}, "S6": {"Vzz_1e21_V_per_m2": 9.9, "asymmetry": 0.33, "isotope": "33S", "quadrupole_coupling_size_MHz": 16.6, "highest_NQR_line_MHz": 8.46}}}, "structure": {"cell": {"a": 15.004, "b": 8.747, "c": 7.938, "beta": 116.83}, "sites": [["Li", "4a", 0, 0.1065, 0], ["Sr", "4a", 0.1612, 0.3802, 0.4601], ["B", "4a", 0.2007, 0.0387, 0.8903], ["B", "4a", 0.3268, 0.3201, 0.9063], ["B", "4a", 0.4226, 0.0068, 0.9948], ["S", "4a", 0.0296, 0.392, 0.0381], ["S", "4a", 0.0872, 0.0488, 0.3564], ["S", "4a", 0.2043, 0.246, 0.8622], ["S", "4a", 0.3058, 0.0892, 0.4465], ["S", "4a", 0.3235, 0.4839, 0.343], ["S", "4a", 0.4422, 0.212, -0.0025]], "relaxed_in": "r²SCAN", "starting_structure": "a measured one from the Crystallography Open Database"}, "ground_state": {"method": "r²SCAN", "program": "dft", "energy_above_hull_meV_per_atom": 0, "magnetic_order": "none"}, "notes_on_the_results": {"notes": ["By Löwdin's projections, B1's p orbital along the axis of Vzz holds 0.60 electrons, and the two across it 0.84 each on average; B2's p orbital along the axis of Vzz holds 0.63 electrons, and the two across it 0.84 each on average; B3's p orbital along the axis of Vzz holds 0.61 electrons, and the two across it 0.83 each on average. These counts move charge from anions to cations, so they compare only between sites with like neighbours, and to about 0.03 electron. In our tests such counts followed large changes of a gradient, but not always those of about 10%.", "Where the asymmetry is near 1, Vzz's sign and axis say little."]}, "run_times": {"this_property": ["r²SCAN single point with electric field gradients (22 atoms, 105 k-points): 10 s on 16 vCPUs (AMD EPYC).", "r²SCAN single point (22 atoms, 105 k-points): 19 s on 16 vCPUs (AMD EPYC).", "Together these used 7.7 vCPU-minutes."]}}